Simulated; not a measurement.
{"formula": "KCu2SnF8", "space_group": "P-1", "property": "Bader charges", "method": {"name": "r²SCAN+U (U = 3 eV on Cu), with Bader's analysis of the density", "program": "our DFT code", "known_error": "In our tests on over 100 crystals, our DFT code's and VASP's mean charges of an element differed by 0.01 e in the median, and by about 0.3 e at most, in perchlorates, where our DFT code's match a calculation with all the electrons."}, "notes": ["A Bader charge is not an oxidation state: in a salt it's usually smaller, and in an alloy it also counts how the atoms share the space.", "Our own script averages the atoms' charges, and gives any maximum of the density on a bond between two like atoms of a non-metal or metalloid to those atoms.", "Electrons between the atoms, as in an electride, count as an atom's unless the density has a maximum there.", "The values leave out spin–orbit coupling.", "The remaining notes are on the crystal's structure and ground state.", "r²SCAN+U can choose the wrong magnetic order, or give one to a crystal that really has none."], "caution": "The crystal's structure or ground state is in some doubt; see the notes after the results.", "values": {"mean_charges_e": {"K": 0.91, "Cu": 1.13, "Sn": 2.83, "F": -0.75}, "mean_basin_volumes_Å3": {"K": 19.6, "Cu": 12.7, "Sn": 9.3, "F": 15.3}}, "structure": {"cell": {"a": 4.815, "b": 5.248, "c": 7.49, "alpha": 75.74, "beta": 79.74, "gamma": 81.11}, "sites": [["K", "1a", 0, 0, 0], ["Cu", "2i", 0.4383, 0.4731, 0.2135], ["Sn", "1b", 0, 0, 0.5], ["F", "2i", 0.1485, 0.7543, 0.7163], ["F", "2i", 0.2167, 0.7883, 0.3242], ["F", "2i", 0.3057, 0.2312, 0.4548], ["F", "2i", 0.426, 0.2771, 1.0125]], "relaxed_in": "r²SCAN+U (U = 3 eV on Cu)", "starting_structure": "a calculated one from the Alexandria database"}, "ground_state": {"method": "r²SCAN+U", "program": "our DFT code", "energy_above_hull_meV_per_atom": 98, "magnetic_order": "ferromagnetic", "kind_of_order_is_decided_in_this_method": false}, "notes_on_the_results": {"notes": ["The remaining notes are on the crystal's structure and ground state.", "The lowest calculated mixture of competing phases rests on the fitted energy of Cu, with which that metal's compounds are usually off by 0.1 eV for each of its atoms, and seldom by over 0.3. Alloys and other metal-rich compounds of Cu are left out in r²SCAN+U, and one of them might lower the mixture.", "The magnetic order is undecided, since the lowest states are too close to rank with confidence.", "The ground state's Fermi level lies about 0.2 eV above a gap of about 1.9 eV, with 1 electron between them for every 12 atoms, and about 0.2 eV below a gap of about 0.8 eV, with 1 hole between them for every 12 atoms.", "The crystal comes out as a metal with its U, which suits insulators: a U favours moments, and an order of charges or orbitals that would open a gap can be missed."]}, "run_times": {"this_property": ["Our DFT code, r²SCAN+U single point with Bader charges (12 atoms, 576 k-points, spin-polarised): 88 s on 16 vCPUs (Intel Xeon)."]}}